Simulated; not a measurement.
{"material": "amorphous SiO₂/largely crystalline HfO₂ with an oxide layer of 75% B and 25% Nb", "family": "dipole layers between amorphous silica and largely crystalline hafnia", "design": {"dopant": "Nb", "codopant": "B", "share": 75}, "added_cations_1e14_per_cm2": {"B": 5.44, "Nb": 1.81}, "method": "Learned potentials made this structure. NEP89 quenched the two films, and PET-MAD relaxed them, and then, with every mass set to 25 u, melted the middle of the stack at 5000 K, held it at 3200 K for 4.5 ps, cooled it to 1400 K in 9 ps and then to 100 K, and relaxed it. r²SCAN at 500 eV (PAW, Γ point, dipole correction) then relaxed it for up to 12 steps, towards 0.12 eV/Å. Atoms tagged 0 stayed where the potentials put them, and those tagged 2 moved as one body. The undoped stacks' and crystalline oxides' values were calculated beforehand in the DFT code, with the same PAW files. A threshold shift is the vacuum step of a blank, which is the same stack with a layer of HfO₂, less this stack's.", "check_against_measurements": "This method missed its check: for six elements, differences between mean shifts were 0.32 V off, where 0.25 was allowed and predicting no change gives 0.44. That supports a large change's direction, and not its size. The other quantities are unchecked. No measured shift was compared for B. No measured shift was compared for Nb.", "limits": "There is no silicon channel, gate metal or fixed charge, and the layer was put at the interface by hand. The potentials have no explicit long-range electrostatics. PET-MAD's energies favour large dipoles more than r²SCAN's do, so it probably exaggerates differences between layers. The slab's free faces can set its gap. The melt's height is fixed by an assumed volume for each oxide, which the added thickness mostly repeats.", "note": "This is one small glass. Its step scatters from glass to glass by 0.6 to 1.2 V, depending on the layer, so only the mean of many is a prediction. A state's shares are as the DFT code divides it among the atoms, and another division would give other shares.", "zero_of_the_shifts": "The blank only adds HfO₂ to HfO₂, which should shift nothing, yet its vacuum step lies 0.26 ± 0.05 V from that of the stack with no layer, for an unknown cause. So the zero of these shifts is unsure by about that much, and those from the blank were mostly more negative than the measured ones. This layer's mean shift is negative from the blank and positive from the stack with no layer, so the calculation doesn't show which way it moves a threshold.", "threshold_shift_of_all_cells_V": {"mean": -0.099, "standard_error": 0.079, "cells": 126, "mean_from_the_stack_with_no_layer": 0.168}, "r2SCAN": {"vacuum_step_hafnia_less_silica_eV": -0.34, "slab_gap_eV": 3.468, "highest_filled_state_shares": {"O": 0.95, "Si": 0.0, "Hf": 0.05, "B": 0.0, "Nb": 0.0}, "lowest_empty_state_shares": {"O": 0.32, "Si": 0.0, "Hf": 0.06, "B": 0.03, "Nb": 0.6}, "threshold_shift_V": -1.249, "largest_force_left_eV_per_angstrom": 0.08, "dopants": {"B": {"effective_coordination_number": 2.94, "oxygen_bond_angstrom": 1.372, "share_of_its_oxygens_on_Si": 0.38, "share_of_its_oxygens_on_Hf": 0.38}, "Nb": {"effective_coordination_number": 4.7, "oxygen_bond_angstrom": 1.907, "share_of_its_oxygens_on_Si": 0.0, "share_of_its_oxygens_on_Hf": 0.8}}, "Si_O_Si_bridges": 45, "oxygens_on_one_Si": 6, "O_O_bonds": 0}, "structure_from_the_learned_potentials": {"cell_angstrom": [10.5, 10.5, 29.0], "elements": "O Si O O Si O O O O O O O Si Si O O Si Si O O Si O O O O O O Si Si O Si Si O Si Si Si O Si O O O Si Si O O O O O Si Si O O Si Si O O O O O O Si O O O O Si O O O O Si O O O O Hf O O Hf O O O O O O O Hf O O O O O O Hf O O O O Hf O O O Hf Hf O O Hf Hf O O O O O O O O Hf O Hf O Hf Hf O Hf O Hf O Hf O Hf Hf O Hf O O Hf O Hf Hf O O Hf O Hf B O O B Nb O O O O B O O B O B B O O O O O Nb", "tags": "1110101000100111000001001001111110110001010111110001001000010100101100101222221122111122212121221122121111222111111212221222212121112121222112111111111111111111111111", "positions_angstrom": [[4.088, 2.805, 10.218], [1.752, 7.937, 11.875], [0.038, 2.071, 10.696], [10.174, 3.996, 5.244], [4.86, 1.902, 11.29], [6.128, 1.006, 5.721], [5.876, 1.127, 10.326], [4.032, 7.667, 8.345], [0.287, 7.834, 7.559], [8.171, 8.088, 7.909], [4.711, 0.147, 15.528], [9.475, 1.37, 5.635], [5.433, 10.312, 6.616], [3.54, 4.179, 9.579], [9.674, 8.59, 9.907], [9.16, 0.083, 11.562], [9.619, 8.668, 8.309], [2.504, 10.096, 6.877], [2.319, 4.42, 5.622], [2.261, 8.677, 6.075], [0.765, 8.012, 6.015], [6.786, 6.803, 9.936], [1.303, 0.606, 6.504], [10.314, 9.224, 5.404], [8.031, 8.286, 12.049], [5.412, 8.695, 6.298], [7.575, 3.194, 5.545], [1.592, 5.083, 13.233], [4.147, 9.704, 11.946], [2.01, 4.098, 10.061], [6.562, 8.052, 12.735], [8.988, 1.519, 10.824], [10.039, 4.382, 9.907], [4.936, 7.294, 7.041], [5.937, 5.804, 10.885], [0.643, 3.593, 10.759], [6.409, 2.52, 7.848], [6.594, 1.3, 8.909], [6.242, 6.45, 7.488], [3.954, 0.823, 12.077], [8.523, 5.543, 8.467], [9.378, 8.986, 11.451], [10.264, 0.127, 6.288], [8.166, 1.348, 9.421], [0.798, 4.037, 12.293], [2.841, 8.952, 12.576], [5.752, 6.739, 12.19], [5.566, 9.322, 12.606], [9.132, 2.937, 5.952], [0.816, 5.0, 5.876], [6.099, 10.469, 8.099], [2.082, 7.9, 10.269], [6.217, 2.586, 6.222], [9.75, 4.507, 8.341], [1.973, 6.442, 12.449], [9.269, 3.171, 7.556], [0.504, 5.069, 7.474], [4.152, 6.164, 6.164], [0.719, 6.55, 5.311], [4.252, 9.288, 10.387], [3.755, 4.588, 6.395], [2.922, 4.33, 13.834], [2.544, 9.824, 8.469], [3.454, 4.271, 7.958], [0.24, 8.462, 12.195], [7.463, 6.754, 8.481], [4.512, 5.338, 10.223], [5.787, 2.734, 12.35], [3.888, 0.28, 6.475], [4.923, 3.544, 5.896], [3.21, 8.634, 9.348], [9.679, 10.195, 7.751], [1.352, 0.545, 19.929], [2.738, 2.458, 21.736], [0.012, 2.45, 21.931], [4.142, 7.7, 22.227], [2.77, 0.702, 23.688], [8.022, 0.702, 23.688], [7.679, 2.072, 19.454], [5.941, 2.37, 17.511], [0.006, 5.947, 21.936], [8.016, 4.201, 23.702], [1.427, 4.198, 19.972], [6.542, 3.91, 19.721], [3.305, 2.906, 17.842], [9.995, 4.781, 16.381], [9.389, 4.197, 22.227], [2.766, 4.199, 23.697], [0.331, 0.695, 23.746], [9.165, 4.224, 20.146], [2.729, 5.944, 21.739], [6.868, 7.493, 19.783], [7.979, 5.945, 21.741], [7.659, 5.701, 19.598], [7.989, 2.461, 21.741], [0.013, 9.445, 21.928], [8.525, 3.506, 17.85], [4.096, 7.926, 20.145], [1.48, 2.45, 23.319], [8.019, 7.698, 23.692], [1.479, 7.677, 19.7], [5.577, 7.705, 23.756], [2.588, 5.886, 19.614], [10.416, 0.506, 18.526], [3.996, 5.912, 18.014], [8.076, 6.155, 15.29], [4.142, 4.201, 22.226], [6.731, 2.453, 23.324], [5.258, 9.449, 21.935], [8.112, 2.551, 11.751], [6.564, 0.513, 19.745], [9.286, 0.958, 20.1], [9.307, 6.323, 18.616], [3.933, 4.186, 20.02], [9.498, 9.184, 18.029], [0.327, 7.698, 23.751], [5.919, 1.723, 15.65], [5.582, 0.701, 23.749], [9.394, 7.696, 22.224], [5.575, 4.201, 23.755], [0.306, 7.601, 17.955], [4.148, 0.703, 22.223], [2.767, 7.698, 23.694], [6.726, 5.95, 23.327], [5.263, 2.454, 21.934], [5.094, 4.056, 18.339], [5.255, 5.953, 21.94], [2.652, 9.459, 19.656], [2.736, 9.448, 21.738], [10.409, 4.306, 18.523], [3.353, 9.651, 16.516], [8.58, 0.999, 17.697], [1.479, 9.445, 23.319], [1.33, 5.741, 18.043], [7.988, 9.448, 21.739], [2.363, 2.344, 19.692], [0.325, 4.197, 23.753], [9.399, 0.697, 22.221], [6.729, 9.45, 23.321], [2.48, 1.092, 16.522], [6.766, 7.825, 14.306], [1.475, 5.945, 23.323], [1.538, 9.439, 17.778], [5.833, 9.164, 19.558], [7.834, 7.47, 15.07], [8.594, 8.453, 15.622], [6.886, 4.522, 11.238], [6.961, 3.282, 11.8], [7.934, 4.562, 16.365], [6.634, 5.325, 17.577], [3.816, 2.885, 15.514], [0.654, 2.404, 18.302], [0.33, 7.048, 16.052], [0.142, 5.788, 15.634], [0.605, 5.367, 14.436], [4.175, 9.59, 18.253], [3.534, 4.209, 15.037], [3.789, 0.753, 20.148], [3.764, 6.337, 16.693], [3.12, 2.244, 16.637], [7.406, 0.503, 15.415], [3.927, 5.262, 15.793], [7.053, 3.446, 15.204], [3.471, 7.59, 16.317], [6.581, 9.146, 17.621], [8.003, 9.844, 16.8]]}, "structure_after_r2SCAN": {"cell_angstrom": [10.5, 10.5, 29.0], "elements": "O Si O O Si O O O O O O O Si Si O O Si Si O O Si O O O O O O Si Si O Si Si O Si Si Si O Si O O O Si Si O O O O O Si Si O O Si Si O O O O O O Si O O O O Si O O O O Si O O O O Hf O O Hf O O O O O O O Hf O O O O O O Hf O O O O Hf O O O Hf Hf O O Hf Hf O O O O O O O O Hf O Hf O Hf Hf O Hf O Hf O Hf O Hf Hf O Hf O O Hf O Hf Hf O O Hf O Hf B O O B Nb O O O O B O O B O B B O O O O O Nb", "tags": "1110101000100111000001001001111110110001010111110001001000010100101100101222221122111122212121221122121111222111111212221222212121112121222112111111111111111111111111", "positions_angstrom": [[4.143, 2.799, 10.133], [1.733, 7.983, 11.881], [0.022, 2.123, 10.754], [10.174, 3.996, 5.244], [4.863, 1.914, 11.258], [6.128, 1.006, 5.721], [5.896, 1.115, 10.334], [4.032, 7.667, 8.345], [0.287, 7.834, 7.559], [8.171, 8.088, 7.909], [4.645, 0.361, 15.645], [9.475, 1.37, 5.635], [5.433, 10.312, 6.616], [3.544, 4.188, 9.583], [9.667, 8.609, 9.906], [9.126, 0.118, 11.553], [9.619, 8.668, 8.309], [2.504, 10.096, 6.877], [2.319, 4.42, 5.622], [2.261, 8.677, 6.075], [0.765, 8.012, 6.015], [6.78, 6.825, 9.927], [1.303, 0.606, 6.504], [10.314, 9.224, 5.404], [8.024, 8.312, 12.036], [5.412, 8.695, 6.298], [7.575, 3.194, 5.545], [1.358, 5.244, 13.353], [4.142, 9.735, 11.925], [2.043, 4.079, 10.149], [6.555, 8.107, 12.732], [8.972, 1.561, 10.834], [10.077, 4.413, 9.901], [4.936, 7.294, 7.041], [5.924, 5.847, 10.891], [0.639, 3.642, 10.823], [6.409, 2.52, 7.848], [6.594, 1.3, 8.909], [6.242, 6.45, 7.488], [3.927, 0.853, 12.031], [8.523, 5.543, 8.467], [9.362, 9.025, 11.445], [10.264, 0.127, 6.288], [8.168, 1.381, 9.418], [0.738, 4.126, 12.354], [2.845, 8.982, 12.558], [5.736, 6.797, 12.182], [5.567, 9.383, 12.581], [9.132, 2.937, 5.952], [0.816, 5.0, 5.876], [6.099, 10.469, 8.099], [2.079, 7.908, 10.276], [6.217, 2.586, 6.222], [9.75, 4.507, 8.341], [1.9, 6.501, 12.492], [9.269, 3.171, 7.556], [0.504, 5.069, 7.474], [4.152, 6.164, 6.164], [0.719, 6.55, 5.311], [4.255, 9.296, 10.372], [3.755, 4.588, 6.395], [2.591, 4.587, 14.193], [2.544, 9.824, 8.469], [3.454, 4.271, 7.958], [0.236, 8.546, 12.185], [7.463, 6.754, 8.481], [4.505, 5.357, 10.228], [5.756, 2.78, 12.313], [3.888, 0.28, 6.475], [4.923, 3.544, 5.896], [3.208, 8.632, 9.35], [9.679, 10.195, 7.751], [1.301, 0.728, 20.045], [2.698, 2.672, 21.872], [-0.028, 2.664, 22.067], [4.102, 7.914, 22.362], [2.73, 0.915, 23.823], [7.982, 0.916, 23.824], [7.64, 2.293, 19.604], [5.858, 2.586, 17.646], [-0.034, 6.16, 22.071], [7.976, 4.415, 23.838], [1.368, 4.397, 20.099], [6.502, 4.134, 19.847], [3.239, 3.13, 18.004], [9.938, 4.951, 16.45], [9.349, 4.411, 22.363], [2.726, 4.412, 23.833], [0.291, 0.909, 23.882], [9.126, 4.438, 20.267], [2.689, 6.158, 21.875], [6.851, 7.718, 19.914], [7.939, 6.158, 21.877], [7.633, 5.917, 19.73], [7.948, 2.674, 21.877], [-0.028, 9.659, 22.064], [8.468, 3.724, 17.974], [4.07, 8.157, 20.289], [1.44, 2.663, 23.455], [7.978, 7.912, 23.828], [1.428, 7.865, 19.827], [5.537, 7.918, 23.892], [2.524, 6.075, 19.76], [10.363, 0.72, 18.651], [3.953, 6.157, 18.193], [8.048, 6.392, 15.492], [4.102, 4.415, 22.362], [6.69, 2.666, 23.459], [5.218, 9.663, 22.071], [8.086, 2.593, 11.744], [6.525, 0.741, 19.886], [9.252, 1.177, 20.232], [9.275, 6.533, 18.724], [3.892, 4.402, 20.164], [9.492, 9.396, 18.057], [0.287, 7.912, 23.887], [5.839, 1.95, 15.796], [5.542, 0.915, 23.885], [9.354, 7.91, 22.36], [5.535, 4.415, 23.891], [0.293, 7.788, 18.041], [4.108, 0.917, 22.359], [2.726, 7.911, 23.83], [6.686, 6.164, 23.463], [5.223, 2.667, 22.07], [5.043, 4.284, 18.48], [5.215, 6.166, 22.076], [2.614, 9.648, 19.781], [2.696, 9.662, 21.874], [10.371, 4.51, 18.634], [3.327, 9.834, 16.657], [8.528, 1.207, 17.84], [1.438, 9.659, 23.455], [1.301, 5.935, 18.153], [7.948, 9.662, 21.875], [2.307, 2.531, 19.841], [0.284, 4.41, 23.889], [9.359, 0.911, 22.357], [6.688, 9.663, 23.457], [2.441, 1.257, 16.766], [6.754, 7.907, 14.297], [1.434, 6.159, 23.459], [1.536, 9.58, 17.892], [5.807, 9.382, 19.701], [7.792, 7.678, 15.151], [8.502, 8.728, 15.634], [6.876, 4.572, 11.243], [6.937, 3.325, 11.786], [7.856, 4.766, 16.496], [6.588, 5.548, 17.716], [3.663, 3.059, 15.662], [0.596, 2.608, 18.423], [0.283, 7.206, 16.136], [-0.034, 5.993, 15.662], [0.19, 5.666, 14.344], [4.156, 9.786, 18.385], [3.368, 4.405, 15.283], [3.738, 0.964, 20.27], [3.736, 6.531, 16.858], [3.043, 2.434, 16.824], [7.353, 0.781, 15.572], [3.931, 5.384, 16.036], [6.932, 3.692, 15.32], [3.454, 7.763, 16.426], [6.564, 9.377, 17.749], [7.969, 10.065, 16.904]]}, "run_times": ["melt and quench of 2 cells with the learned potential PET-MAD, 64 runs (166 atoms): 2,622 to 7,358 s each on 4 vCPUs (AMD EPYC, Intel Xeon).", "r²SCAN relaxation, 128 runs (166 atoms): 108 to 1,376 s each on 16 vCPUs (AMD EPYC, Intel Xeon).", "HSE06 single point, 4 runs (166 atoms): 600 to 848 s each on 16 vCPUs (AMD EPYC, Intel Xeon)."]}